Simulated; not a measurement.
{"material": "amorphous Si₃₂As₂₄Se₄₄", "family": "infrared chalcogenide glasses", "design": {"base": "Se", "second": "Si", "second_percent": 32, "third": "As", "third_percent": 24, "fourth": null, "fourth_percent": 0}, "nominal_atomic_percent": {"As": 24.0, "Se": 44.0, "Si": 32.0}, "method": "One cell of this glass, which learned potentials quenched from the melt and DFT then relaxed. One cell's values scatter about the glass's. The melts were cooled under a load, which was chosen to bring six trial glasses near their measured densities. So fast a quench leaves more disorder than a real glass has, and the composition may really crystallise or unmix. VASP then calculated the cells in r²SCAN+rVV10 at one k-point, without spin. A cell counts as relaxed if no force is over 0.15 eV/Å. A learned potential proposes how the ions follow a strain or a field, and directions in which it slides are pinned. That can leave one cell's modulus a fifth too high. The moduli are Voigt's averages, an upper bound. Neighbours are counted within 0.4 Å of the sum of their covalent radii but not across four-membered rings, and their means are over the atoms. The mean bond length averages each kind of bond's median. The formation energy is from the elements' crystals and molecules, whose runs had their own cutoff and k-meshes, with no correction. The electrons' responses are plain r²SCAN's. The spectrum is of independent electrons on a finer mesh, with the empty bands raised by HSE06's shift. Tauc's line is fitted where α is 100,000 to 400,000 per cm. The index is at 1550 nm, from that spectrum alone. The index leaves out the defects' absorption, below the Tauc gap or under 0.25 eV in r²SCAN. A nearly gapless cell's index can be a fifth from the others'.", "check_against_measurements": {"summary": "Against measurements on chalcogenide films and glasses, this method's mean error, and its root-mean-square error in a change, were: density 3% low and 4% (32 cases, and 1 with no value); Young's modulus 14% low and 20% (32 cases); index 7% high and 11% (18 cases); dielectric constant κ 4% high and 24% (8 cases, and 2 with no value); Tauc gap 22% low and 29% (27 cases). Over amorphous materials of all sorts, they were 1% high and 2% for 50 bond lengths, and 1% high and 13% for 53 coordination numbers. Between like materials the Tauc gap did no better than predicting no change. There were too few cases to judge dielectric constant κ. No formation energy or thermal conductivity was compared.", "properties": {"density": {"bar": "met", "least_change_taken_as_resolved": "10%"}, "Young's modulus": {"bar": "missed, with an error in a change of 20%, against a bar of 13% and 44% for predicting no change", "least_change_taken_as_resolved": "22%"}, "refractive index": {"bar": "missed, with an error in a change of 11%, against a bar of 3.5% and 22% for predicting no change", "least_change_taken_as_resolved": "13%"}, "mean bond length": {"bar": "missed, with an error in a change of 2.7% among films, against a bar of 2% and 22% for predicting no change", "least_change_taken_as_resolved": "4%"}, "mean coordination number": {"bar": "missed, with an error in a change of 13% (15% among films), against a bar of 10% and 69% for predicting no change", "least_change_taken_as_resolved": "17%"}}, "failed": {"Tauc gap, between like materials": "an error in a change of 29%, against a bar of 9% and 24% for predicting no change"}}, "atoms_in_the_cell": {"As": 24, "Se": 44, "Si": 32}, "density_g_per_cm3": 3.14, "youngs_modulus_gpa": 13.059, "mean_coordination": 2.88, "mean_bond_length_angstrom": 2.347, "formation_energy_ev_per_atom": -0.231, "bulk_modulus_gpa": 9.254, "shear_modulus_gpa": 5.163, "failures": [], "structure_from_the_learned_potential": {"cubic_cell_side_angstrom": 14.758, "positions_angstrom": {"As": [[1.076, 6.366, 0.362], [0.498, 9.575, 3.118], [13.837, 5.408, 1.411], [5.309, 12.626, 11.083], [8.332, 5.885, 1.348], [14.661, 14.335, 1.676], [1.192, 4.1, 11.351], [2.528, 8.129, 2.829], [6.407, 7.636, 13.854], [2.454, 3.562, 1.839], [7.715, 8.303, 1.112], [6.294, 5.316, 0.047], [9.651, 8.681, 11.919], [13.991, 9.685, 10.806], [0.243, 3.914, 4.729], [1.537, 0.24, 14.701], [0.032, 3.03, 13.327], [0.032, 1.46, 5.305], [12.859, 4.349, 14.091], [7.928, 10.084, 10.887], [3.005, 12.988, 14.301], [1.087, 6.534, 11.414], [14.392, 7.009, 13.297], [12.566, 1.23, 4.163]], "Se": [[11.285, 4.776, 3.341], [5.068, 13.921, 9.093], [3.497, 10.965, 5.353], [11.629, 3.956, 6.715], [6.157, 8.615, 10.225], [9.676, 12.567, 4.736], [5.356, 6.029, 8.283], [14.723, 10.103, 6.637], [10.88, 13.513, 1.465], [7.384, 0.221, 2.559], [9.0, 6.877, 8.379], [9.83, 5.92, 14.234], [3.244, 4.176, 12.688], [2.435, 9.701, 12.699], [9.743, 12.083, 12.992], [5.044, 5.761, 2.034], [2.802, 9.165, 9.063], [2.616, 7.229, 6.124], [11.206, 9.678, 8.772], [1.475, 12.533, 10.495], [8.941, 2.071, 4.929], [7.597, 5.211, 11.346], [3.33, 0.147, 3.418], [3.81, 2.804, 9.079], [11.691, 0.916, 13.26], [0.933, 11.107, 1.349], [2.826, 0.785, 11.579], [4.032, 9.308, 1.375], [0.435, 13.06, 5.22], [12.048, 6.285, 10.489], [8.233, 5.467, 5.378], [5.216, 3.307, 5.705], [14.486, 6.881, 7.954], [9.238, 12.816, 8.534], [5.876, 8.288, 4.528], [7.625, 2.977, 8.256], [9.875, 2.281, 1.136], [7.832, 10.035, 6.949], [4.956, 1.642, 0.342], [6.858, 11.546, 2.383], [11.974, 10.033, 0.638], [13.432, 12.588, 13.492], [6.541, 1.537, 11.504], [6.477, 13.394, 5.799]], "Si": [[1.761, 4.208, 14.414], [6.866, 13.36, 0.996], [1.072, 14.702, 3.736], [7.457, 3.404, 5.994], [1.261, 10.959, 4.941], [9.075, 10.529, 8.792], [11.454, 12.1, 14.545], [4.667, 1.07, 10.275], [5.673, 7.957, 2.259], [10.011, 4.108, 5.1], [3.664, 8.775, 4.778], [14.024, 10.665, 14.588], [3.005, 1.31, 1.445], [12.033, 2.331, 0.303], [13.546, 1.658, 2.015], [10.445, 7.823, 9.885], [5.073, 14.198, 14.46], [7.111, 6.633, 9.627], [7.648, 13.128, 3.855], [8.36, 6.87, 12.756], [8.299, 12.23, 6.541], [3.126, 13.3, 11.903], [10.03, 0.324, 14.727], [0.189, 9.254, 12.967], [1.298, 8.477, 7.49], [6.425, 14.239, 12.529], [5.53, 3.764, 7.947], [1.545, 10.245, 10.649], [8.323, 13.675, 13.886], [14.054, 7.358, 10.131], [12.682, 3.533, 4.718], [0.158, 3.524, 2.403]]}}, "structure_relaxed_by_dft": {"cubic_cell_side_angstrom": 14.833, "positions_angstrom": {"As": [[1.061, 6.435, 0.394], [0.504, 9.67, 3.118], [13.88, 5.421, 1.381], [5.347, 12.71, 11.137], [8.312, 5.839, 1.307], [14.727, 14.368, 1.658], [1.194, 4.14, 11.418], [2.474, 8.126, 2.896], [6.422, 7.668, 13.912], [2.42, 3.566, 1.83], [7.707, 8.276, 1.141], [6.265, 5.328, 14.83], [9.687, 8.713, 11.97], [14.072, 9.775, 10.889], [0.21, 3.901, 4.705], [1.506, 0.203, 14.72], [0.053, 3.053, 13.398], [14.814, 1.444, 5.274], [12.922, 4.36, 14.135], [7.965, 10.138, 10.946], [3.044, 13.055, 14.363], [1.118, 6.596, 11.502], [14.444, 7.048, 13.376], [12.608, 1.201, 4.115]], "Se": [[11.333, 4.771, 3.287], [5.182, 14.068, 9.176], [3.512, 11.017, 5.368], [11.657, 3.986, 6.66], [6.219, 8.666, 10.218], [9.652, 12.59, 4.737], [5.538, 6.071, 8.205], [14.803, 10.133, 6.595], [10.931, 13.596, 1.498], [7.373, 0.206, 2.593], [9.139, 6.902, 8.422], [9.829, 5.895, 14.271], [3.239, 4.245, 12.778], [2.433, 9.757, 12.773], [9.765, 12.062, 13.171], [5.033, 5.731, 2.023], [2.78, 9.264, 9.12], [2.679, 7.293, 6.224], [11.264, 9.778, 8.875], [1.515, 12.626, 10.58], [8.968, 2.079, 4.898], [7.623, 5.276, 11.375], [3.32, 0.179, 3.359], [4.005, 2.975, 9.361], [11.73, 0.901, 13.331], [1.033, 11.151, 1.317], [2.924, 0.824, 11.709], [3.985, 9.244, 1.376], [0.499, 13.164, 5.245], [12.173, 6.385, 10.57], [8.249, 5.468, 5.388], [5.266, 3.236, 5.842], [14.548, 7.004, 8.021], [9.278, 12.881, 8.551], [5.865, 8.295, 4.546], [7.763, 2.983, 8.302], [9.929, 2.272, 1.132], [7.861, 10.075, 7.023], [4.927, 1.666, 0.299], [6.797, 11.607, 2.403], [12.109, 10.124, 0.722], [13.475, 12.672, 13.571], [6.67, 1.515, 11.654], [6.466, 13.413, 5.84]], "Si": [[1.743, 4.275, 14.505], [6.855, 13.431, 1.026], [1.07, 14.785, 3.699], [7.523, 3.385, 6.035], [1.278, 11.053, 4.942], [9.116, 10.6, 8.855], [11.524, 12.163, 14.673], [4.781, 1.11, 10.412], [5.649, 7.933, 2.273], [10.034, 4.131, 5.048], [3.663, 8.82, 4.805], [14.129, 10.758, 14.664], [2.958, 1.323, 1.382], [12.098, 2.332, 0.282], [13.606, 1.628, 1.973], [10.54, 7.883, 9.947], [5.093, 14.289, 14.539], [7.213, 6.695, 9.627], [7.616, 13.172, 3.875], [8.383, 6.914, 12.808], [8.313, 12.272, 6.572], [3.178, 13.398, 11.976], [10.072, 0.312, 14.803], [0.177, 9.309, 13.061], [1.313, 8.555, 7.526], [6.493, 14.286, 12.625], [5.667, 3.781, 8.05], [1.546, 10.333, 10.733], [8.368, 13.704, 14.016], [14.178, 7.46, 10.217], [12.717, 3.52, 4.673], [0.121, 3.514, 2.376]]}}, "run_times": ["melt and quench on a learned NEP in LAMMPS, and an anneal on PET-MAD-S 1.6, 6 runs (100 atoms): 840 to 1,189 s each on 4 vCPUs (AMD EPYC, Intel Xeon).", "r²SCAN+rVV10 relaxation in VASP, 6 runs (100 atoms): 295 to 723 s each on 16 vCPUs (AMD EPYC, Intel Xeon).", "r²SCAN response to a field in VASP, 4 runs (100 atoms): 866 to 1,746 s each on 16 vCPUs (AMD EPYC, Intel Xeon).", "r²SCAN+rVV10 force constants in VASP, 4 runs (100 atoms): 417 to 764 s each on 16 vCPUs (AMD EPYC).", "r²SCAN+rVV10 elastic constants in VASP, 6 runs (100 atoms): 913 to 2,140 s each on 16 vCPUs (AMD EPYC).", "HSE06 levels in VASP, 4 runs (100 atoms): 165 to 197 s each on 16 vCPUs (AMD EPYC, Intel Xeon).", "r²SCAN optical spectrum in VASP, 4 runs (100 atoms): 309 to 499 s each on 16 vCPUs (AMD EPYC, Intel Xeon)."]}